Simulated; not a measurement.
{"property": "formation energy and charge levels of a defect in a 2D semiconductor or insulator", "host": "monolayer MoTe₂ (2H)", "formula": "MoTe2", "defect": "Se on a site of Te", "symbol": "Se_Te", "series": ["Atoms on a site of Te, in monolayer MoTe₂, with what is put in changing", "Monolayers with Se on the site of an anion, with the host changing"], "method": "Plane-wave PAW DFT in our DFT code, on a free-standing monolayer that repeats only in its plane, with no symmetry and no vibrations. r²SCAN+rVV10 made 50 rough relaxations in a cell of 36 sites at one k-point, from different sites, remade bonds, random moves and net spins, and from the lowest neutral shapes among 120 relaxations in the learned potential PET-MAD and in another. r²SCAN+rVV10 relaxed the lowest few at each charge in the main cell of 108 sites at Γ, and HSE06, which has no dispersion here, relaxed the lowest few of those, and each charge's shape at the next. r²SCAN+rVV10 also tried HSE06's lowest. rev-vdW-DF2 relaxed only r²SCAN+rVV10's lowest, or failing that HSE06's. Each of these three functionals has its own lattice, which is held. Forces were brought under 0.025 eV/Å. The charges from −2 to +2 were tried. The screened hybrid is a single point on HSE06's structure. It is r²SCAN with a share of exact exchange that follows the sheet's calculated screening, from 5% at short range to 100% at long range. Spin–orbit coupling is only in the values that name it, which are single points with any moment along the normal. Each listed charge's lowest state in the main cell was tested by our DFT code's search for lower electronic states. A charged cell is corrected to a lone defect by our own form of the dielectric-slab correction (after Komsa and others, Phys. Rev. X 4, 031044), with r²SCAN+rVV10's static polarisabilities and the far atoms' potentials.", "lab_check_and_known_error": "This kind missed its lab check for levels, sites and ionisation energies, and passed it for the type of doping. The levels were measured by tunnelling in Mo and W dichalcogenides on substrates, while these sheets are free, and are themselves uncertain by 0.1 to 0.35 eV. With spin–orbit shifts added, HSE06's one-electron levels missed 21 measured depths by 0.30 eV on average (14% of the gap, against a mark of 10%), mostly by being shallower, and ordered 87% of clearly different pairs rightly. Its charge transition levels missed 12 by 0.29 eV (15%), the screened hybrid's by 0.27 (14%), and both ordered only 55% rightly. HSE06 had the measured type of doping in 24 of 26 cases, and the site, shape or spin in 10 of 14, some of them measured on thicker crystals, and two hosts' ionisation energies missed by 3% on average. Before doubtful measurements were set aside those were 25 of 29, 10 of 15 and, for three hosts, 6%. No formation energy was checked against a measurement. In r²SCAN+rVV10, and mostly in Mo and W dichalcogenides, a cell about twice as large moved formation energies and levels by 0.02 eV on average (under 1% of the mean energy or gap), though a shallow carrier's can move by 0.2. In that functional VASP repeated 49 formation energies to 0.02 eV on average (0.7% of their mean size), and 99 levels to under 0.01 eV (0.3% of the gap). In 59 cases from across this kind, a search with three times the starts found an HSE06 state that was over 0.1 eV lower (4% of a typical gap) at 10 of 195 charges, by up to 0.85 eV, though at none in a Mo or W dichalcogenide.", "definitions": "A defect counts as named while its guests stay near their sites and no other atom leaves its own by most of a bond. Other defects of the same atoms, such as swaps, weren't searched in full. Charge transition levels are thermodynamic, between the lowest shapes and spins found at each charge, and include the weakly screened energy of charging a sheet in vacuum. Of the band gaps, only the screened hybrid's and G₀W₀'s have that energy too, so a level just beyond another method's edge (a negative depth) can be inside a free sheet's gap. The screened hybrid's depths can be a few tenths of an eV too large, as its gap is mostly wider than G₀W₀'s and lacks spin–orbit coupling. A substrate or a dielectric would narrow the gap, and make donors and acceptors shallower. A carrier spreads over the cell if its mean weight on the outer half of the atoms is over 60% of that on all. A charge that is only such a carrier isn't counted, and a method that doesn't hold a charge has no value for its levels. A defect that is positive at mid-gap acts as a donor, and one that is negative as an acceptor, while a neutral one may still be a deep trap. There two charges are given where a level lies within 0.1 eV, and a neutral defect's spread carrier counts as given up. The screening length is 2π times the in-plane polarisability. One-electron levels are Kohn–Sham eigenvalues above that method's valence band, aligned by the far atoms with no charge correction. They're among the ten bands on either side of the last filled one, less those that spread over the cell. Without spin or spin–orbit coupling each holds two electrons. HSE06's solid reservoirs have r²SCAN+rVV10's cells, which are scaled to its own minimum unless they hold layers, chains or molecules. In a limit that is rich in one of the host's elements, the monolayer sets the other's, and no further compound is considered. A method in which the monolayer is unstable against its elements has no such limits. Heights count from the bent sheet, and nearest atoms are in Å from the defect's middle, with z along the normal. Moments are Hirshfeld's. A small v is a vacancy.", "notes": ["Se_Te(-1) has opposed moments in HSE06, which favours them, so it may be a broken-symmetry stand-in for the true spin state.", "At the charge +2, r²SCAN+rVV10 didn't hold a further hole at the defect.", "At the charge +1, r²SCAN+rVV10 didn't hold a further hole at the defect.", "At the charge -2, r²SCAN+rVV10 didn't hold a further electron at the defect.", "In the screened hybrid the charge -1 isn't listed as stable, since it's the lowest only at Fermi levels where the perfect sheet itself traps carriers, or within 0.05 eV of those."], "host_values": {"lattice_constants_Å": {"HSE06": [3.512], "r²SCAN+rVV10": [3.54], "rev-vdW-DF2": [3.538]}, "bonds_in_HSE06_Å": {"Mo–Te": [2.7]}, "band_gap_eV": {"HSE06": 1.57, "screened hybrid": 1.9, "r²SCAN+rVV10": 1.17, "rev-vdW-DF2": 1.11, "r²SCAN+rVV10 with spin–orbit coupling": 1.04, "G₀W₀ from r²SCAN, on HSE06's structure": 1.67}, "valence_band_from_the_vacuum_eV": {"HSE06": -5.22, "screened hybrid": -5.4, "r²SCAN+rVV10": -5.08, "rev-vdW-DF2": -5.08, "r²SCAN+rVV10 with spin–orbit coupling": -4.95}, "static_screening_length_in_r²SCAN+rVV10_Å": 67.6, "carriers_trapped_by_the_perfect_sheet": {"about": "In the same cells and methods, the sheet with no defect was searched for a pair of holes or of electrons that traps itself, from joined atoms and broken bonds, and in HSE06 for a single carrier, from a few distortions. A positive depth means that they are lower trapped than in the band, and a negative one that the state is metastable. No barrier to trapping was calculated, and none of this was checked against a measurement.", "states": [{"carriers": "an electron", "structure_in_HSE06": "No bond is made or broken. The largest moment is 0.78 μB, on Mo.", "transition": "(0/-1)", "below_the_conduction_band_eV": {"HSE06": -0.06, "screened hybrid": 0.02}}, {"carriers": "two electrons", "structure_in_HSE06": "No bond is made or broken. The largest moment is 0.80 μB, on Mo.", "transition": "(0/-2)", "below_the_conduction_band_eV": {"HSE06": -0.33, "screened hybrid": -0.24}}]}, "formation_energy_eV_per_formula_unit": {"HSE06": -1.0, "r²SCAN+rVV10": -0.66, "rev-vdW-DF2": -0.53}}, "formation_energy_when_neutral_eV": {"from solid Se (P3_121) and solid Te (P3_121)": {"HSE06": -0.59, "r²SCAN+rVV10": -0.63, "rev-vdW-DF2": -0.6}, "on the two limits": "They are lower bounds, since a guest's own compounds with the host's elements may form first, which can raise them by several eV.", "Mo-rich, with Se from solid Se (P3_121)": {"HSE06": -1.09, "r²SCAN+rVV10": -0.96, "rev-vdW-DF2": -0.87}, "Te-rich, with Se from solid Se (P3_121)": {"HSE06": -0.59, "r²SCAN+rVV10": -0.63, "rev-vdW-DF2": -0.6}}, "charge_with_the_Fermi_level_at_mid_gap": {"HSE06": "0", "screened hybrid": "0", "r²SCAN+rVV10": "0", "rev-vdW-DF2": "0"}, "charges_stable_within_the_gap": {"HSE06": [0], "screened hybrid": [0]}, "charge_transition_levels": [{"transition": "(0/-1)", "from_the_vacuum_eV": {"HSE06": -3.57, "screened hybrid": -3.51}, "above_the_valence_band_eV": {"HSE06": 1.65, "screened hybrid": 1.89}, "below_the_conduction_band_eV": {"HSE06": -0.08, "screened hybrid": 0.01}, "notes_on_the_results": {"caution": ["In HSE06 and the screened hybrid the perfect sheet's own level for trapped electrons is deeper than this one or within 0.2 eV of it, so in this step the defect holds them little better, if at all."]}}], "agreement_of_the_methods": "HSE06, r²SCAN+rVV10 and rev-vdW-DF2 agree on the sign of the formation energy from the elements, and span 0.04 eV, or 6% of the largest. HSE06, screened hybrid, r²SCAN+rVV10 and rev-vdW-DF2 agree on its charge at mid-gap. From the vacuum, the 2 functionals' (0/-1) levels span 0.06 eV, or 4% of HSE06's gap.", "states": [{"charge": 0, "method": "HSE06", "net_spin_μB": 0, "structure": "One Se lies 0.23 Å inwards from a site of Te, with 3 Mo at 2.52 Å.", "Bader_charges_e": ["Se -0.62"], "one_electron_levels_in_the_gap_eV": {"HSE06": [], "r²SCAN+rVV10 with spin–orbit coupling": []}, "nearest_atoms": ["Se 0.00 0.00 1.53", "Mo 0.00 -1.97 -0.05", "Mo -1.71 0.99 -0.05", "Mo 1.71 0.99 -0.05", "Te 0.00 0.00 -1.90", "Te 1.73 -3.00 1.75", "Te -1.74 3.00 1.76", "Te 1.74 3.01 1.76", "Te -1.73 -3.00 1.75", "Te -3.47 0.00 1.76", "Te 3.47 0.01 1.76"]}, {"charge": -1, "method": "HSE06", "net_spin_μB": 1, "structure": "One Se lies 0.24 Å inwards from a site of Te, with 3 Mo at 2.53 Å.", "largest_moments_μB": ["Mo 0.80", "Mo 0.69", "Mo -0.43", "Mo -0.12", "Mo 0.10", "Mo -0.10", "Mo -0.06"], "Bader_charges_e": ["Se -0.64"], "one_electron_levels_in_the_gap_eV": {"HSE06": ["0.77: up, filled, 71% on Mo, 27% on Te", "0.17: down, filled, 71% on Mo, 27% on Te"]}, "charge_correction_eV": 0.65, "nearest_atoms": ["Se 0.00 0.00 1.52", "Mo 1.71 0.98 -0.05", "Mo -1.69 1.04 -0.05", "Mo 0.12 -1.99 -0.05", "Te 0.00 0.00 -1.90", "Te -1.76 -2.97 1.69", "Te -3.48 -0.02 1.72", "Te 1.72 2.99 1.75", "Te 3.46 -0.02 1.75", "Te -1.76 3.01 1.77", "Te 1.76 -3.04 1.79"]}], "run_times": ["r²SCAN+rVV10 single point in our DFT code (36 atoms): 14 s on 4 vCPUs (AMD EPYC).", "r²SCAN+rVV10 rough relaxations of the search, up to eight in turn, in our DFT code, 13 runs (36 atoms): 26 to 1,148 s each on 4 vCPUs (AMD EPYC, Intel Xeon).", "relaxations with a learned potential, and not DFT (36 atoms): 5 s on one shared H100.", "relaxations with the learned potential PET-MAD, and not DFT (36 atoms): 46 s on 16 vCPUs (Intel Xeon).", "r²SCAN+rVV10 single point in our DFT code, 3 runs (108 atoms): 42 to 45 s each on 16 vCPUs (AMD EPYC).", "r²SCAN+rVV10 relaxation in our DFT code, 8 runs (108 atoms): 56 to 512 s each on 16 vCPUs (AMD EPYC, Intel Xeon).", "HSE06 single point in our DFT code (108 atoms): 14 s on one H100.", "HSE06 relaxation in our DFT code (108 atoms): 12 s on one H200.", "HSE06 relaxation in our DFT code, 2 runs (108 atoms): 13 to 46 s each on one H100.", "HSE06 search for a lower electronic state in our DFT code (108 atoms): 63 s on one H200.", "r²SCAN+rVV10 search for a lower electronic state in our DFT code (108 atoms): 351 s on 16 vCPUs (AMD EPYC).", "screened hybrid single point in our DFT code (108 atoms): 31 s on one H200.", "screened hybrid single point with a search for a lower electronic state in our DFT code (108 atoms): 54 s on one H200.", "rev-vdW-DF2 single point in our DFT code (108 atoms): 26 s on 16 vCPUs (AMD EPYC).", "rev-vdW-DF2 relaxation with a search for a lower electronic state in our DFT code, 2 runs (108 atoms): 43 to 423 s each on 16 vCPUs (AMD EPYC, Intel Xeon).", "r²SCAN+rVV10 spin–orbit single point in our DFT code (108 atoms): 15 s on one H200.", "r²SCAN+rVV10 spin–orbit single point with a search for a lower electronic state in our DFT code (108 atoms): 25 s on one H200.", "HSE06 search for a lower electronic state in our DFT code (108 atoms): 62 s on one H100.", "screened hybrid single point with a search for a lower electronic state in our DFT code (108 atoms): 166 s on one H100."]}